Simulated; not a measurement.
{"material": "amorphous SiO₂/largely crystalline HfO₂ with an oxide layer of 50% Ag and 50% Tl", "family": "dipole layers between amorphous silica and largely crystalline hafnia", "design": {"dopant": "Ag", "codopant": "Tl", "share": 50}, "added_cations_1e14_per_cm2": {"Ag": 3.63, "Tl": 3.63}, "method": "Learned potentials made this structure. NEP89 quenched the two films, and PET-MAD relaxed them, and then, with every mass set to 25 u, melted the middle of the stack at 5000 K, held it at 3200 K for 4.5 ps, cooled it to 1400 K in 9 ps and then to 100 K, and relaxed it. r²SCAN at 500 eV (PAW, Γ point, dipole correction) then relaxed it for up to 12 steps, towards 0.12 eV/Å. Atoms tagged 0 stayed where the potentials put them, and those tagged 2 moved as one body. The undoped stacks' and crystalline oxides' values were calculated beforehand in the DFT code, with the same PAW files. A threshold shift is the vacuum step of a blank, which is the same stack with a layer of HfO₂, less this stack's.", "check_against_measurements": "This method missed its check: for six elements, differences between mean shifts were 0.32 V off, where 0.25 was allowed and predicting no change gives 0.44. That supports a large change's direction, and not its size. The other quantities are unchecked. No measured shift was compared for Ag. No measured shift was compared for Tl.", "limits": "There is no silicon channel, gate metal or fixed charge, and the layer was put at the interface by hand. The potentials have no explicit long-range electrostatics. PET-MAD's energies favour large dipoles more than r²SCAN's do, so it probably exaggerates differences between layers. The slab's free faces can set its gap. The melt's height is fixed by an assumed volume for each oxide, which the added thickness mostly repeats.", "note": "This is one small glass. Its step scatters from glass to glass by 0.6 to 1.2 V, depending on the layer, so only the mean of many is a prediction. A state's shares are as the DFT code divides it among the atoms, and another division would give other shares.", "zero_of_the_shifts": "The blank only adds HfO₂ to HfO₂, which should shift nothing, yet its vacuum step lies 0.26 ± 0.05 V from that of the stack with no layer, for an unknown cause. So the zero of these shifts is unsure by about that much, and those from the blank were mostly more negative than the measured ones.", "threshold_shift_of_all_cells_V": {"mean": -0.949, "standard_error": 0.081, "cells": 123, "mean_from_the_stack_with_no_layer": -0.672}, "r2SCAN": {"vacuum_step_hafnia_less_silica_eV": -0.983, "slab_gap_eV": 2.786, "highest_filled_state_shares": {"O": 0.48, "Si": 0.02, "Hf": 0.01, "Tl": 0.22, "Ag": 0.27}, "lowest_empty_state_shares": {"O": 0.33, "Si": 0.02, "Hf": 0.06, "Tl": 0.41, "Ag": 0.17}, "threshold_shift_V": -0.643, "largest_force_left_eV_per_angstrom": 0.06, "dopants": {"Ag": {"effective_coordination_number": 2.02, "oxygen_bond_angstrom": 2.095, "share_of_its_oxygens_on_Si": 0.83, "share_of_its_oxygens_on_Hf": 0.17}, "Tl": {"effective_coordination_number": 3.57, "oxygen_bond_angstrom": 2.64, "share_of_its_oxygens_on_Si": 0.46, "share_of_its_oxygens_on_Hf": 0.62}}, "Si_O_Si_bridges": 43, "oxygens_on_one_Si": 10, "O_O_bonds": 0}, "structure_from_the_learned_potentials": {"cell_angstrom": [10.5, 10.5, 29.0], "elements": "O Si O O O O O O O O O O O Si Si Si O O Si Si O O O O Si Si O Si Si O Si O Si O O O O Si O Si Si O O O Si O O O O O Si O O O O O O O Si O Si O Si O O Si Si Si Si O O O O Hf O O O Hf O O O Hf O O Hf O O Hf Hf O O Hf O O O O Hf O O O O Hf Hf O Hf O Hf Hf O Hf O O O Hf O O Hf O O Hf O O O Hf Hf O Hf O O O O Hf Hf O O Hf O O O O O Hf O O Tl Ag Tl Ag O O Ag O Tl Ag O Tl", "tags": "100110001110111100110010000011100110110001111101011010011110000111001100121121222111221122211111122121222221211212221121221121112212211221112221111111111111", "positions_angstrom": [[7.306, 9.044, 12.002], [8.002, 7.991, 6.161], [7.133, 3.147, 7.532], [7.822, 6.59, 9.58], [1.55, 6.646, 10.762], [8.863, 3.274, 5.624], [6.727, 7.056, 5.774], [1.797, 2.548, 8.611], [9.858, 8.988, 12.847], [4.495, 4.435, 12.926], [3.877, 6.788, 11.952], [3.029, 1.208, 6.697], [8.81, 0.486, 11.374], [5.965, 10.094, 12.042], [0.82, 5.686, 14.742], [0.578, 4.054, 17.396], [7.755, 9.486, 5.499], [6.931, 1.698, 5.275], [4.324, 5.27, 11.547], [2.588, 7.68, 11.495], [6.109, 5.636, 7.907], [7.339, 0.576, 7.635], [0.61, 4.449, 9.654], [2.779, 5.827, 8.512], [5.842, 5.8, 6.32], [6.678, 1.872, 8.402], [9.803, 2.257, 8.079], [6.895, 0.259, 6.076], [4.501, 9.02, 9.634], [0.999, 9.99, 14.809], [0.71, 8.738, 13.785], [10.271, 7.116, 8.292], [10.006, 3.238, 6.761], [2.293, 5.31, 14.139], [8.27, 3.02, 12.202], [5.298, 10.439, 6.079], [5.666, 5.373, 10.604], [7.758, 1.754, 11.408], [10.113, 4.796, 7.207], [2.876, 5.554, 6.913], [8.895, 7.682, 8.95], [7.185, 2.051, 9.909], [10.194, 4.846, 13.952], [5.382, 10.028, 10.533], [8.888, 9.41, 11.6], [4.222, 4.179, 15.544], [8.03, 8.326, 7.745], [3.102, 4.56, 10.732], [1.516, 6.285, 6.328], [4.979, 9.662, 13.21], [3.407, 4.109, 14.134], [4.183, 9.732, 8.244], [0.146, 2.085, 10.705], [0.881, 2.665, 6.112], [4.234, 6.1, 6.189], [9.268, 8.641, 10.214], [1.92, 8.5, 12.714], [3.104, 8.731, 10.388], [1.957, 5.339, 9.852], [3.01, 3.944, 6.719], [10.464, 6.344, 6.868], [6.355, 4.455, 5.504], [4.367, 0.51, 7.282], [0.576, 7.328, 14.628], [2.7, 2.655, 13.963], [6.22, 6.31, 9.369], [2.219, 2.569, 7.031], [7.271, 3.165, 5.919], [0.373, 2.778, 9.331], [5.356, 7.67, 9.393], [9.401, 7.14, 5.862], [5.075, 1.674, 8.185], [2.222, 7.149, 18.119], [9.156, 9.976, 23.297], [5.391, 4.274, 18.14], [7.607, 9.913, 19.364], [5.656, 8.513, 21.904], [9.007, 6.031, 19.519], [2.156, 0.736, 21.717], [2.157, 3.261, 21.906], [7.407, 0.77, 23.673], [3.936, 8.45, 18.344], [3.772, 1.884, 20.12], [0.735, 5.271, 16.309], [7.406, 7.394, 22.194], [3.905, 6.02, 23.665], [5.246, 6.778, 17.806], [5.852, 0.319, 19.528], [2.157, 9.978, 23.299], [3.908, 8.828, 23.725], [9.154, 0.73, 21.714], [5.697, 5.248, 16.345], [0.513, 9.632, 19.885], [3.883, 4.605, 19.965], [9.869, 4.471, 18.402], [7.304, 7.079, 20.065], [7.319, 3.075, 18.248], [3.907, 0.77, 23.669], [2.157, 8.511, 21.906], [0.446, 6.84, 20.014], [5.657, 5.987, 21.712], [2.31, 5.832, 19.635], [3.906, 2.145, 22.198], [9.156, 3.256, 21.909], [5.657, 4.73, 23.294], [7.403, 3.58, 23.724], [3.905, 7.396, 22.196], [2.13, 0.482, 19.649], [7.405, 8.828, 23.721], [1.14, 0.634, 16.557], [1.983, 4.209, 18.317], [0.408, 3.577, 23.724], [7.452, 4.668, 19.5], [5.657, 9.979, 23.297], [9.158, 8.507, 21.906], [0.404, 6.018, 23.674], [9.203, 0.669, 19.464], [3.944, 7.156, 20.04], [9.16, 5.98, 21.713], [5.672, 5.79, 19.613], [2.151, 5.984, 21.715], [3.907, 3.58, 23.723], [9.331, 7.374, 18.049], [0.543, 8.366, 18.386], [0.406, 7.391, 22.199], [0.557, 2.606, 16.637], [3.799, 3.051, 18.564], [2.567, 1.524, 17.855], [0.407, 8.827, 23.725], [7.406, 6.021, 23.665], [7.257, 4.019, 16.427], [2.156, 4.728, 23.297], [7.405, 2.143, 22.199], [8.688, 1.754, 17.883], [5.602, 1.835, 18.158], [0.407, 2.142, 22.198], [5.656, 3.262, 21.903], [10.234, 10.211, 17.535], [5.384, 9.662, 17.755], [0.481, 1.736, 20.015], [5.659, 0.736, 21.717], [9.157, 4.728, 23.297], [0.404, 0.768, 23.669], [7.406, 1.88, 20.089], [9.149, 5.187, 11.639], [3.694, 0.813, 13.568], [7.683, 8.763, 16.848], [8.332, 5.594, 14.645], [2.213, 9.594, 17.695], [6.504, 1.102, 12.268], [6.74, 7.662, 13.504], [6.481, 6.543, 15.161], [9.22, 2.426, 14.351], [1.368, 2.435, 12.317], [3.918, 9.82, 19.825], [5.735, 0.74, 15.775]]}, "structure_after_r2SCAN": {"cell_angstrom": [10.5, 10.5, 29.0], "elements": "O Si O O O O O O O O O O O Si Si Si O O Si Si O O O O Si Si O Si Si O Si O Si O O O O Si O Si Si O O O Si O O O O O Si O O O O O O O Si O Si O Si O O Si Si Si Si O O O O Hf O O O Hf O O O Hf O O Hf O O Hf Hf O O Hf O O O O Hf O O O O Hf Hf O Hf O Hf Hf O Hf O O O Hf O O Hf O O Hf O O O Hf Hf O Hf O O O O Hf Hf O O Hf O O O O O Hf O O Tl Ag Tl Ag O O Ag O Tl Ag O Tl", "tags": "100110001110111100110010000011100110110001111101011010011110000111001100121121222111221122211111122121222221211212221121221121112212211221112221111111111111", "positions_angstrom": [[7.31, 8.909, 12.039], [8.002, 7.991, 6.161], [7.133, 3.147, 7.532], [7.825, 6.596, 9.581], [1.575, 6.576, 10.745], [8.863, 3.274, 5.624], [6.727, 7.056, 5.774], [1.797, 2.548, 8.611], [9.854, 8.746, 12.825], [4.561, 4.261, 12.8], [3.93, 6.673, 11.896], [3.029, 1.208, 6.697], [8.81, 0.386, 11.481], [5.975, 9.952, 12.015], [0.874, 5.343, 14.61], [0.716, 3.505, 17.163], [7.755, 9.486, 5.499], [6.931, 1.698, 5.275], [4.362, 5.154, 11.473], [2.642, 7.576, 11.467], [6.109, 5.636, 7.907], [7.339, 0.576, 7.635], [0.611, 4.42, 9.635], [2.779, 5.827, 8.512], [5.842, 5.8, 6.32], [6.678, 1.872, 8.402], [9.803, 2.257, 8.079], [6.895, 0.259, 6.076], [4.509, 8.983, 9.613], [0.98, 9.633, 14.775], [0.694, 8.414, 13.735], [10.271, 7.116, 8.292], [10.006, 3.238, 6.761], [2.36, 5.087, 13.99], [8.19, 2.933, 12.214], [5.298, 10.439, 6.079], [5.71, 5.297, 10.552], [7.732, 1.647, 11.43], [10.113, 4.796, 7.207], [2.876, 5.554, 6.913], [8.895, 7.682, 8.95], [7.189, 1.955, 9.916], [10.247, 4.545, 13.794], [5.444, 9.955, 10.49], [8.881, 9.296, 11.631], [4.259, 3.813, 15.373], [8.03, 8.326, 7.745], [3.126, 4.473, 10.657], [1.516, 6.285, 6.328], [4.939, 9.443, 13.11], [3.459, 3.873, 13.968], [4.183, 9.732, 8.244], [0.031, 2.065, 10.66], [0.881, 2.665, 6.112], [4.234, 6.1, 6.189], [9.275, 8.634, 10.202], [1.948, 8.311, 12.714], [3.132, 8.689, 10.405], [1.973, 5.283, 9.832], [3.01, 3.944, 6.719], [10.464, 6.344, 6.868], [6.355, 4.455, 5.504], [4.367, 0.51, 7.282], [0.579, 6.988, 14.552], [2.725, 2.455, 13.745], [6.235, 6.293, 9.362], [2.219, 2.569, 7.031], [7.271, 3.165, 5.919], [0.36, 2.764, 9.311], [5.334, 7.623, 9.365], [9.401, 7.14, 5.862], [5.075, 1.674, 8.185], [2.333, 6.462, 17.951], [9.268, 9.161, 23.114], [5.478, 3.596, 17.921], [7.663, 9.196, 19.121], [5.768, 7.698, 21.721], [9.122, 5.306, 19.341], [2.268, -0.08, 21.534], [2.269, 2.446, 21.723], [7.519, -0.046, 23.49], [4.026, 7.738, 18.163], [3.92, 1.102, 19.922], [0.839, 4.78, 16.135], [7.517, 6.579, 22.011], [4.016, 5.205, 23.482], [5.406, 6.124, 17.647], [5.905, -0.388, 19.319], [2.269, 9.163, 23.116], [4.019, 8.013, 23.542], [9.266, -0.085, 21.532], [5.838, 4.672, 16.166], [0.679, 8.835, 19.791], [3.983, 3.843, 19.803], [10.012, 3.836, 18.194], [7.4, 6.317, 19.891], [7.402, 2.379, 18.018], [4.019, -0.045, 23.486], [2.268, 7.696, 21.724], [0.563, 6.08, 19.836], [5.769, 5.172, 21.529], [2.427, 5.113, 19.452], [4.018, 1.33, 22.015], [9.268, 2.441, 21.726], [5.768, 3.914, 23.111], [7.515, 2.765, 23.541], [4.017, 6.581, 22.013], [2.24, -0.28, 19.478], [7.517, 8.013, 23.538], [1.095, 0.093, 16.537], [2.121, 3.57, 18.074], [0.52, 2.762, 23.541], [7.568, 3.927, 19.29], [5.769, 9.164, 23.114], [9.27, 7.692, 21.723], [0.516, 5.203, 23.491], [9.258, -0.04, 19.282], [4.061, 6.39, 19.852], [9.272, 5.164, 21.53], [5.784, 5.052, 19.428], [2.262, 5.169, 21.532], [4.019, 2.764, 23.541], [9.41, 6.691, 17.911], [0.641, 7.659, 18.248], [0.518, 6.576, 22.016], [0.653, 2.078, 16.386], [3.91, 2.348, 18.398], [2.614, 0.881, 17.706], [0.519, 8.012, 23.542], [7.518, 5.206, 23.482], [7.377, 3.383, 16.223], [2.268, 3.913, 23.114], [7.517, 1.328, 22.016], [8.836, 1.107, 17.695], [5.695, 1.148, 17.958], [0.519, 1.327, 22.015], [5.768, 2.447, 21.72], [10.259, 9.506, 17.497], [5.411, 9.004, 17.538], [0.581, 0.958, 19.819], [5.771, -0.079, 21.534], [9.268, 3.912, 23.115], [0.516, -0.048, 23.486], [7.498, 1.137, 19.886], [9.132, 5.004, 11.532], [3.629, 0.594, 13.409], [7.81, 8.142, 16.726], [8.378, 5.28, 14.442], [2.264, 8.942, 17.576], [6.487, 0.96, 12.283], [6.671, 7.402, 13.442], [6.468, 6.009, 14.926], [9.126, 2.104, 14.363], [1.301, 2.258, 12.238], [4.026, 9.043, 19.67], [5.806, 0.046, 15.552]]}, "run_times": ["melt and quench of 2 cells with the learned potential PET-MAD, 64 runs (156 atoms): 1,989 to 6,281 s each on 4 vCPUs (AMD EPYC, Intel Xeon).", "r²SCAN relaxation, 124 runs (156 atoms): 122 to 889 s each on 16 vCPUs (AMD EPYC, Intel Xeon).", "HSE06 single point, 4 runs (156 atoms): 450 to 810 s each on 16 vCPUs (AMD EPYC, Intel Xeon)."]}